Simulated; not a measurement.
{"formula": "IrPd2Zn3Ga3", "space_group": "P-62m", "property": "Bader charges", "method": {"name": "r²SCAN, with Bader's analysis of the density", "program": "our DFT code", "known_error": "In our tests on over 100 crystals, our DFT code's and VASP's mean charges of an element differed by 0.01 e in the median, and by about 0.3 e at most, in perchlorates, where our DFT code's match a calculation with all the electrons."}, "notes": ["A Bader charge is not an oxidation state: in a salt it's usually smaller, and in an alloy it also counts how the atoms share the space.", "Our own script averages the atoms' charges, and gives any maximum of the density on a bond between two like atoms of a non-metal or metalloid to those atoms.", "Electrons between the atoms, as in an electride, count as an atom's unless the density has a maximum there.", "The values leave out spin–orbit coupling."], "values": {"mean_charges_e": {"Ir": -1.24, "Pd": -0.74, "Zn": 0.41, "Ga": 0.5}, "mean_basin_volumes_Å3": {"Ir": 20.2, "Pd": 18.2, "Zn": 12.5, "Ga": 13.0}}, "structure": {"cell": {"a": 7.127, "c": 3.03}, "sites": [["Ir", "1a", 0, 0, 0], ["Pd", "2d", "1/3", "2/3", 0.5], ["Zn", "3f", 0.3826, 0, 0], ["Ga", "3g", 0.7136, 0, 0.5]], "relaxed_in": "r²SCAN", "starting_structure": "a calculated one from the Alexandria database"}, "ground_state": {"method": "r²SCAN", "program": "our DFT code", "energy_above_hull_meV_per_atom": 96, "magnetic_order": "none"}, "run_times": {"this_property": ["Our DFT code, r²SCAN single point with Bader charges (9 atoms, 784 k-points): 35 s on 4 vCPUs (AMD EPYC)."]}}